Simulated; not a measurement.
{"formula": "Zr2Rh", "space_group": "I4/mcm", "property": "surface energy and work function", "of": {"face": "(1 0 1)", "termination": "Zr, with Rh at 0.35 Å beneath it as cut"}, "method": {"name": "r²SCAN on a slab", "program": "dft", "known_error": "In our r²SCAN tests, work functions were 0.2 eV too low on average and up to 0.7 (37 faces of 16 crystals), and five elements' mean surface energies within 21% of measurement; compounds' are untested."}, "notes": ["The surface stress is rough: in our test on one face of a metal, it went from 0.8 to 1.9 N/m with the mesh and the thickness.", "The cut breaks 32.2 Zr–Zr (3.07 to 3.57 Å), 14.3 Zr–Rh (2.80 Å) and 3.6 Rh–Rh (2.83 Å) bonds per nm², for the two new faces together.", "The slab is bare and stoichiometric. A learned potential (PET-OMat) chose its cut and starting positions, from which r²SCAN relaxed it. A reconstruction may have been missed, and no other thickness was tried.", "The remaining notes are on the crystal's structure and ground state.", "A real form can lie above another if it is made at high pressure or temperature. DFT can also misrank two forms, as r²SCAN puts rutile above anatase, and hcp Co above bcc."], "structure": {"cell": {"a": 6.487, "c": 5.669}, "sites": [["Zr", "8h", 0.1675, 0.6675, 0], ["Rh", "4a", 0, 0, 0.25]], "relaxed_in": "r²SCAN", "starting_structure": "a calculated one from the Materials Project", "slab": {"atoms": 24, "thickness_A": 17.1, "surface_cell": {"a": 5.39, "b": 5.39, "gamma": 106.0}}}, "values": {"surface_energy_J_per_m2": 1.82, "work_function_eV": 3.71, "tensile_surface_stress_averaged_over_directions_N_per_m": 1.8, "outer_atoms_move_out_from_slab_middle_A": {"Zr": -0.12}}, "ground_state": {"method": "r²SCAN", "program": "dft", "energy_above_hull_meV_per_atom": 7, "magnetic_order": "none"}, "notes_on_the_results": {"notes": ["The remaining notes are on the crystal's structure and ground state.", "The crystal lies 7 meV per atom above another structure of this formula, one built by analogy with a form of Ti₂Rh, in space group I4/mmm."]}, "run_times": {"this_property": ["The learned potential PET-OMat, first guess at the structure, which DFT may not use (6 atoms): 8 s on 4 vCPUs (AMD EPYC).", "The learned potential PET-OMat, screening and relaxations of candidate slabs, 3 runs (at most 112 atoms): from 25 s (1 face) to 3.0 min (13 faces) on 16 vCPUs, summing to 4.0 min.", "r²SCAN relaxation in a fixed cell, 4 runs (cell with vacuum): from 27 s (18 atoms, 49 k-points, 6 steps) to 73 s (30 atoms, 35 k-points, 7 steps) on 16 vCPUs (AMD EPYC), summing to 3.8 min.", "r²SCAN single point, 5 runs: from 20 s (18 atoms, 121 k-points, cell with vacuum) to 81 s (36 atoms, 66 k-points, cell with vacuum) on 16 vCPUs (AMD EPYC), summing to 4.6 min.", "r²SCAN single point, 3 runs (6 atoms): from 46 s (1,815 k-points) to 70 s (2,002 k-points) on 4 vCPUs (AMD EPYC), summing to 2.8 min.", "Together these used 3.5 vCPU-hours.", "These runs were for 4 cuts of its faces together."]}}